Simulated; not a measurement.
{"formula": "Ba6Ir2In", "space_group": "Immm", "property": "magnetic ground state among collinear orders", "method": {"name": "r²SCAN", "program": "dft", "known_error": "On metals with no moment on V to Ni or in an f shell in our tests, it told rightly whether a magnet has a net moment or is an antiferromagnet in 4 of 7, gave moments to 7 of 18 that have no magnetic order, and made weak magnets' moments several times too large. Its competing phases and elements may have used any of our builds. Put on one zero, their energies agreed within 0.13 meV per atom in nine of ten, but about one magnetic run in fifty ended in another state."}, "notes": ["The moments are spins alone, and a site's is that within a sphere whose radius is about 0.4 of its atom's shortest bond.", "A label such as Ba1 counts that element's sites, in the structure's order.", "The values with spin–orbit coupling rest on a further run, with no atom moved and the spins started along c. All the others leave it out.", "The polarisation is averaged over about 0.1 eV.", "r²SCAN can give a metal moments that are too large, or that the real one lacks, and can choose the wrong order."], "caution": "Some of these results are doubtful; see the notes after them.", "values": {"magnetic_order": "ferromagnetic", "kind_of_order_is_decided_in_this_method": false, "net_moment_μB_per_formula_unit": 0.76, "magnetisation_T": 0.025, "site_moments_μB": {"Ba1": [0.07, -0.01], "Ba2": [0.04, 0.0], "Ba3": [0.04, -0.04], "In1": [0.24, -0.09], "In2": [0.09, 0.01]}, "spin_polarisation_at_fermi_level_percent": 7, "with_spin_orbit": {"sizes_of_spin_moments_μB": {"In": {"from": 0.0, "to": 0.22}}, "net_spin_moment_μB_per_formula_unit": 0.68}, "without_it_on_the_same_k_points": {"sizes_of_spin_moments_μB": {"In": {"from": 0.01, "to": 0.24}}, "net_spin_moment_μB_per_formula_unit": 0.65}, "list_of_orders": [{"order": "spins opposed in half of the In1–In1 pairs at 9.73 Å", "energy_meV_per_magnetic_atom": -137}, {"order": "parallel spins (0.3 μB on In)", "energy_meV_per_magnetic_atom": 0}, {"order": "spins opposed in all of the In1–In1 pairs at 9.73 Å", "energy_meV_per_magnetic_atom": 275}, {"order": "no moments", "energy_meV_per_magnetic_atom": 302}]}, "structure": {"cell": {"a": 10.774, "b": 11.13, "c": 11.739}, "sites": [["Ba", "8l", 0, 0.2848, 0.2165], ["Ba", "8m", 0.1922, 0, 0.1776], ["Ba", "8n", 0.3011, 0.3198, 0], ["Ir", "4g", 0, 0.1159, 0], ["Ir", "4i", 0, 0, 0.3883], ["In", "2b", 0, 0.5, 0.5], ["In", "2d", 0.5, 0, 0.5]], "relaxed_in": "r²SCAN", "starting_structure": "a calculated one from the Alexandria database"}, "ground_state": {"method": "r²SCAN", "program": "dft", "energy_above_hull_meV_per_atom": 72}, "notes_on_the_results": {"notes": ["By their coarse meshes of k-points, the list's energies can be several meV off.", "The magnetic order is undecided, since the runs disagree on how the lowest states rank. The values are for one of them.", "This is the lowest state found from four collinear starts. The list's distances and energies, per magnetic atom, are from rougher runs with fewer k-points, on the structure relaxed from parallel spins. With the two compared states relaxed and with the full k-points, none of them lies lower. Most of the moment lies outside the spheres of the atoms that count as magnetic, so these energies aren't couplings between those atoms' spins. The atoms that count as magnetic here are 1/4 of the In.", "In its magnetic order, a distortion shifts atoms by up to 0.07 Å, which is averaged out in the structure that is given.", "The list's differences are far larger than the final runs', so its states probably have other fillings of the orbitals, and those differences aren't couplings of the spins."]}}